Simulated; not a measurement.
{"formula": "Ca4GeSe5", "space_group": "I4", "property": "large polarons", "method": {"name": "r²SCAN+rVV10, by Fröhlich's model and Feynman's solution of it, from the band masses, the Born charges and the vibrations at Γ, with the response to a field in r²SCAN", "program": "dft", "known_error": "In our tests on six simple semiconductors and halides, the electrons' coupling lay within 20% of the value that follows from measurements in five (listed by Devreese, arXiv:cond-mat/0004497) and was half of it in CuCl (whose measured phonon we took from memory), and holes, edges of d or f bands and compounds of Pb, Bi or Po weren't tested."}, "notes": ["Spin–orbit coupling is left out. Where an edge is made of the levels of Se, other than s levels, it can change that carrier's mass severalfold, and the other values change with the mass.", "Masses are in electron masses, at the polar phonons' energy from each band edge, and α is the Fröhlich coupling. The model leaves out short-range forces, which can trap a carrier whatever its α.", "Here k is in the reciprocal vectors of the cell that is given.", "The remaining notes are on the crystal's structure and ground state.", "The gap in r²SCAN+rVV10 is typically 20 to 30% too narrow, by our tests."], "caution": "Some of these results are doubtful; see the notes after them.", "structure": {"cell": {"a": 9.286, "c": 5.893}, "sites": [["Ca", "8c", 0.1008, 0.3004, 0], ["Ge", "2a", 0, 0, 0.4677], ["Se", "2a", 0, 0, 0.035], ["Se", "8c", 0.0987, 0.2963, 0.4988]], "relaxed_in": "r²SCAN+rVV10", "starting_structure": "a calculated one from the Alexandria database"}, "values": {"electron_frohlich_coupling": null, "electron_polaron_binding_meV": null, "electron_polaron_mass_m_e": null, "hole_frohlich_coupling": 3.01, "hole_polaron_binding_meV": 71, "hole_polaron_mass_m_e": 2.0, "mean_longitudinal_polar_phonon_meV": 23}, "ground_state": {"method": "r²SCAN+rVV10", "program": "dft", "energy_above_hull_meV_per_atom": 36, "magnetic_order": "none"}, "notes_on_the_results": {"notes": ["ε∞ is 6.44 and ε₀ is 25.2, and 1/ε∞ − 1/ε₀, as a mean over directions, is 0.113. The longitudinal polar modes that screen most lie between 11 and 32 meV.", "Electrons, at the zone-boundary point k = (0.5, 0.5, 0): the conductivity mass is 0.44, and α uses ⟨√m⟩² = 0.48. Summed over the polar modes, α is 2.00, and with a mean phonon of 23 meV the length √(ħ/2mω) is 18.6 Å. The polaron is bound by 46.8 meV, and its mass is 0.68. With the band's anisotropy, the coupling is taken to add to the polaron's mass as α = 2.24 would in a round band. By direction and band, the masses run from about 0.32 to 1.4 or more, so one mass stands for them only roughly. None of these numbers for the electrons counts as a value, since in r²SCAN+rVV10 another valley at the zone-boundary point k = (1, 0, 0), or a flat stretch of the band, lies within 0.05 eV of their edge, and the model leaves that out.", "Holes, at the zone-boundary point k = (0.5, 0.5, 0.5): the conductivity mass is 0.71, and α uses ⟨√m⟩² = 1.1. Summed over the polar modes, α is 3.01, and with a mean phonon of 23 meV the length √(ħ/2mω) is 12.6 Å. The polaron is bound by 71.3 meV, and its mass is 2.0. With the band's anisotropy, the coupling is taken to add to the polaron's mass as α = 4.23 would in a round band. By direction and band, the masses run from about 0.28 to 3.1 or more, so one mass stands for them only roughly. At 0.34 Å⁻¹ from this edge the band is still within 0.05 eV of it, where even the heaviest fitted mass would put it 0.14 eV away. So the band is flatter along that way than the model takes it to be, or has another valley there, and these carriers' values are rough."]}, "run_times": {"this_property": ["r²SCAN+rVV10 finite-difference Γ-point phonons with their ground state (10 atoms, 81 k-points): 48 s on 16 vCPUs (AMD EPYC).", "r²SCAN DFPT permittivity and Born charges with their ground state (10 atoms, 81 k-points, 192-point k-mesh for the density and further k-points of its own for the field's response): 46 s on 16 vCPUs (AMD EPYC).", "r²SCAN+rVV10 single point with band energies, 2 runs (10 atoms, 45 k-points): 46 s (bands at 91 k-points) and 46 s (bands at 98 k-points) on 16 vCPUs (Intel Xeon).", "r²SCAN+rVV10 single point with band energies, 5 runs (10 atoms, 45 k-points): from 22 s (bands at 5 k-points) to 34 s (bands at 20 k-points) on 4 vCPUs (Intel Xeon), summing to 2.3 min.", "Together these used 59 vCPU-minutes."]}}